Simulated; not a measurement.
{"formula": "Mo4Al3", "space_group": "I4/mmm", "property": "orbital make-up of the electronic states", "method": {"name": "r²SCAN, with Löwdin's projections of the states", "program": "our DFT code", "known_error": "In our tests on 61 crystals, our DFT code and VASP agreed within 0.05 eV on a centre and 1 point on a share nine times in ten, but another choice of orbitals often changes a share by 10 to 60% of itself, and typically moves a centre by 0.1 eV, or by 0.3 for an early metal's d and 0.7 for a metal's p."}, "notes": ["Our DFT code projects the states on free atoms' orbitals, made orthogonal by Löwdin's method, and our own script averages over energy, so counts and shares are approximate.", "A shell's centre is the mean energy of the middle 80% of its filled states, over all its element's atoms, and its marks are the means around their 10% and 90% points. Its count includes its share of the bonds, so a formally empty shell has one too.", "Energies are from the Fermi level, and states are counted down to −17 eV. A shell may have gaps between its marks, so its centre is a mean and needn't be a level. Weight in a distant band can pull a mark far out, and the centre too.", "Densities of states are of both spins, and are converged to about 5%, except beside narrow peaks and in dips. Those at the Fermi level are averaged over about 0.1 eV, so beside a steep edge they take in its tail.", "The rest of the states lies in shells that aren't named, such as most elements' outer s, or in no orbital, as between the atoms. Most metals' empty p shells aren't projected on, so their neighbours' counts and shares take in part of that weight."], "caution": "The crystal's structure or ground state is in some doubt; see the notes after the results.", "structure": {"cell": {"a": 3.234, "c": 20.483}, "sites": [["Mo", "4e", 0, 0, 0.1397], ["Mo", "4e", 0, 0, 0.4267], ["Al", "2a", 0, 0, 0], ["Al", "4e", 0, 0, 0.2864]], "relaxed_in": "r²SCAN", "starting_structure": "a calculated one from the Alexandria database"}, "values": {"filled_shells": {"Mo 4d": {"electrons_per_atom": 5.3, "centre_eV": -2.44, "lower_mark_eV": -4.7, "upper_mark_eV": -0.7}, "Al 3p": {"electrons_per_atom": 2.1, "centre_eV": -3.43, "lower_mark_eV": -7.1, "upper_mark_eV": -0.9}}, "states_at_the_fermi_level_per_eV_per_atom": 0.49, "mean_states_per_eV_per_atom_in_ranges_from_the_fermi_level": {"−1.5 to 0 eV": 0.78, "−0.3 to 0 eV": 0.48, "0 to 0.3 eV": 0.53, "0 to 1.5 eV": 0.46}, "shares_at_the_fermi_level_percent": {"Mo 4d": 87, "Al 3p": 7, "the rest": 6}, "states_at_the_fermi_level_per_eV_per_atom_of_its_element": {"Mo 4d": 0.75, "Al 3p": 0.079}}, "ground_state": {"method": "r²SCAN", "program": "our DFT code", "energy_above_hull_meV_per_atom": 75, "magnetic_order": "ferromagnetic", "kind_of_order_is_decided_in_this_method": false}, "notes_on_the_results": {"notes": ["Within 1.5 eV of the Fermi level the density of states, per eV and atom and averaged over about 0.1 eV, is highest (1.35) at −1.20 eV. It stays above half of that from −2.73 to −0.73 eV, which reaches beyond those 1.5 eV. Within 1.5 eV of the Fermi level it is lowest (0.34) at +0.55 eV.", "The remaining notes are on the crystal's structure and ground state.", "The magnetic order is undecided, since the lowest states are too close to rank with confidence. DFT often gives a metal weak moments that the real one lacks, so this one's may not be real."]}, "run_times": {"this_property": ["Our DFT code, r²SCAN single point with density of states (7 atoms, 11×11×11 k-mesh, 21×21×21 k-mesh for the density of states, spin-polarised): 44 s on 16 vCPUs (AMD EPYC)."]}}